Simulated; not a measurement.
{"formula": "Ru6Al5P", "space_group": "Immm", "property": "relaxed structure and formation energy", "method": {"name": "r²SCAN", "program": "dft", "known_error": "On alloys and other crystals with few anions or none in our tests, it missed measured formation enthalpies by 0.05 eV per atom and volumes by 1.5% on average. Its competing phases and elements may have used any of our builds. Put on one zero, their energies agreed within 0.13 meV per atom in nine of ten, but about one magnetic run in fifty ended in another state."}, "notes": ["A learned potential took the relaxation's first steps, and DFT finished it. No distortion of lower symmetry was looked for, except any that an order of spins or orbitals brings, so the crystal may be unstable against one.", "The hull is built from a list of measured and predicted phases of these elements, in the same method. Most of those were relaxed by a learned potential and then loosely by DFT, which in a few left the potential's cell as it was.", "In our tests the cohesive energies of 22 transition metals missed by 0.4 eV per atom on average, and a compound carries its elements' errors in proportion.", "The states at the Fermi level are averaged over about 0.1 eV.", "A label such as Ru1 counts that element's sites, in the structure's order.", "The formation energy is relative to hcp Ru, fcc Al and black P (measured enthalpies usually start from red P or else from white P, which lies higher).", "Our list of phases has no other structure of this formula, so none was compared."], "structure": {"cell": {"a": 4.183, "b": 5.938, "c": 12.552}, "sites": [["Ru", "4g", 0, 0.2677, 0], ["Ru", "8l", 0, 0.2422, 0.3398], ["Al", "2b", 0, 0.5, 0.5], ["Al", "4i", 0, 0, 0.1649], ["Al", "4j", 0.5, 0, 0.3226], ["P", "2c", 0.5, 0.5, 0]], "relaxed_in": "r²SCAN", "before_relaxation": {"source": "a guess, made by putting other elements into another crystal's structure, and relaxing or resizing it with learned potentials", "space_group": "Immm", "cell": {"a": 4.184, "b": 5.942, "c": 12.547}, "sites": [["Ru", "4g", 0, 0.2663, 0], ["Ru", "8l", 0, 0.2416, 0.34], ["Al", "2b", 0, 0.5, 0.5], ["Al", "4i", 0, 0, 0.165], ["Al", "4j", 0.5, 0, 0.3244], ["P", "2c", 0.5, 0.5, 0]]}}, "values": {"formation_energy_eV_per_atom": -0.717, "energy_above_hull_meV_per_atom": 0, "cohesive_energy_eV_per_atom": 5.64, "band_gap_eV": 0.0, "states_at_fermi_level_per_eV_per_atom": 0.58, "unenhanced_sommerfeld_coefficient_mJ_per_K2_per_mol_of_atoms": 1.38, "density_g_per_cm3": 8.23, "volume_Å3_per_atom": 12.99, "magnetic_order": "none", "dimensions_of_bonding": 3, "is_polar": false, "nearest_neighbours_Å": {"Ru–P": 2.47, "Ru–Al": 2.53}, "neighbours": {"Ru1": "2 P at 2.51 Å, 6 Al (2 at 2.61, 2 at 2.62 and 2 at 2.63 Å) and 6 Ru (1 at 2.76, 4 at 2.90 and 1 at 3.18 Å)", "Ru2": "1 P at 2.47 Å, 7 Al at 2.53 to 2.62 Å and 6 Ru at 2.88 to 3.08 Å", "Al1": "8 Ru (4 at 2.53 and 4 at 2.63 Å), 4 Al at 2.94 Å and 2 P at 2.97 Å", "Al2": "8 Ru (4 at 2.59, 2 at 2.61 and 2 at 2.62 Å) and 6 Al (2 at 2.88, 2 at 2.94 and 2 at 2.97 Å)", "Al3": "8 Ru (6 at 2.55 and 2 at 2.62 Å) and 4 Al (2 at 2.88 and 2 at 2.97 Å)", "P": "8 Ru (4 at 2.47 and 4 at 2.51 Å) and 6 Al (2 at 2.97 and 4 at 3.05 Å)"}, "lowest_mixture_of_other_formulas": [{"formula": "RuAl", "space_group": "Pm-3m", "share_of_atoms": 0.833, "formation_energy_eV_per_atom": -0.712, "structure_is_from": "the Materials Project"}, {"formula": "RuP", "space_group": "Pnma", "share_of_atoms": 0.167, "formation_energy_eV_per_atom": -0.631, "structure_is_from": "the Materials Project"}], "energy_above_that_mixture_meV_per_atom": -18}, "notes_on_the_results": {"notes": ["The relaxed crystal is itself among the listed phases, one built by analogy with a form of Ru₆Al₅As.", "No lower state came from starting with parallel or opposed spins."]}, "run_times": {"relaxation_and_ground_state": ["The learned potential PET-MAD, first guess at the structure, which DFT may not use (12 atoms): 9 s on 4 vCPUs (AMD EPYC).", "r²SCAN single point, 9 runs (12 atoms): from 10 s (192 k-points, light settings) to 36 s (192 k-points, spin-polarised, light settings) on 4 vCPUs (Intel Xeon), summing to 3.5 min.", "r²SCAN single point, 2 runs (spin-polarised, light settings): 7 s (12 atoms, 192 k-points) and 13 s (24 atoms, 96 k-points) on 16 vCPUs.", "r²SCAN relaxation, 2 runs (12 atoms): 8 s (243 k-points, 5 steps) and 13 s (560 k-points, 4 steps) on 16 vCPUs (Intel Xeon).", "r²SCAN single point with band energies (12 atoms, 320 k-points, bands at 235 k-points): 34 s on 16 vCPUs (Intel Xeon).", "Together these used 35 vCPU-minutes."]}}